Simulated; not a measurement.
{"formula": "SrSb2O6", "space_group": "P-31m", "property": "dielectric response", "method": {"name": "r²SCAN perturbation theory, at 0 K", "program": "dft", "known_error": "In our tests against measurements, in r²SCAN, electronic permittivities of main-group and closed-shell compounds were typically 4% too high (65 crystals), and static ones under 20 were 4% off (85, mostly measured at room temperature)."}, "notes": ["The indices and the reflectance, at normal incidence, hold well below the gap and above the vibrations, and the polarisability is by Clausius and Mossotti's relation. A single permittivity is a mean over directions, and the single index and the reflectance follow from the mean electronic permittivity. The principal indices are listed lowest first, and the birefringence is their spread.", "Tensors have x along a and y in the plane of a and b, and a Born tensor is that of the atom at its site's listed position, with a row for each direction of the field.", "The listed frequencies are harmonic, at Γ and transverse, with each degenerate set given once. Stability away from Γ wasn't calculated.", "The values leave out spin–orbit coupling.", "The remaining notes are on the crystal's structure and ground state.", "The gap in r²SCAN is typically 20 to 30% too narrow, by our tests."], "structure": {"cell": {"a": 5.291, "c": 5.397}, "sites": [["Sr", "1a", 0, 0, 0], ["Sb", "2d", "1/3", "2/3", 0.5], ["O", "6k", 0.3771, 0, 0.295]], "relaxed_in": "r²SCAN", "starting_structure": "a measured one from the Crystallography Open Database"}, "values": {"static_permittivity": 8.7, "electronic_permittivity": 3.24, "ionic_permittivity": 5.46, "refractive_index": 1.8, "principal_refractive_indices": [1.686, 1.854, 1.854], "birefringence": 0.168, "reflectance_below_the_gap": 0.082, "electronic_polarisability_Å3_per_formula_unit": 13.3, "static_permittivity_tensor": [[9.62, 0, 0], [0, 9.62, 0], [0, 0, 6.87]], "electronic_permittivity_tensor": [[3.44, 0, 0], [0, 3.44, 0], [0, 0, 2.84]], "born_charges_e": [{"site": "Sr", "mean": 2.66, "tensor": [[2.43, 0, 0], [0, 2.43, 0], [0, 0, 3.11]]}, {"site": "Sb", "mean": 4.26, "tensor": [[4.95, 0, 0], [0, 4.95, 0], [0, 0, 2.87]]}, {"site": "O", "mean": -1.86, "tensor": [[-1.63, 0, -0.35], [0, -2.48, 0], [-0.42, 0, -1.47]]}], "infrared_active_frequencies_cm-1": [127, 142, 270, 303, 517, 550, 581], "permittivity_that_each_adds": [1.28, 0.98, 0.01, 1.44, 1.06, 0.34, 0.36], "other_optical_frequencies_cm-1": [150, 216, 305, 318, 505, 601, 662, 663, 665], "highest_polar_longitudinal_frequency_cm-1": 693}, "ground_state": {"method": "r²SCAN", "program": "dft", "energy_above_hull_meV_per_atom": 0, "magnetic_order": "none"}, "notes_on_the_results": {"notes": ["Of the 5.46 that the ions add to the mean permittivity, 1.44 comes from the vibration at 303 cm⁻¹ (kinetic energy 86% O and 14% Sb), 1.28 from that at 127 cm⁻¹ (79% Sr and 14% Sb) and 1.06 from that at 517 cm⁻¹ (88% O and 12% Sb). The polar vibrations' mean frequency, weighted by what each adds and taken over inverse squares, is 191 cm⁻¹.", "The lowest optical vibration's kinetic energy is 79% Sr and 14% Sb, and the highest one's 96% O.", "The structure's symmetry forbids piezoelectricity."]}, "run_times": {"this_property": ["r²SCAN DFPT Γ-point phonons, permittivity and Born charges with their ground state (9 atoms, 81 k-points, 160-point k-mesh for the field's response in a reduced basis): 85 s on 16 vCPUs (AMD EPYC)."]}}